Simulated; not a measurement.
{"formula": "Zn9GaAl2", "space_group": "P4/mmm", "property": "orbital make-up of the electronic states", "method": {"name": "r²SCAN, with Löwdin's projections of the states", "program": "our DFT code", "known_error": "In our tests on 61 crystals, our DFT code and VASP agreed within 0.05 eV on a centre and 1 point on a share nine times in ten, but another choice of orbitals often changes a share by 10 to 60% of itself, and typically moves a centre by 0.1 eV, or by 0.3 for an early metal's d and 0.7 for a metal's p."}, "notes": ["Our DFT code projects the states on free atoms' orbitals, made orthogonal by Löwdin's method, and our own script averages over energy, so counts and shares are approximate.", "A shell's centre is the mean energy of the middle 80% of its filled states, over all its element's atoms, and its marks are the means around their 10% and 90% points. Its count includes its share of the bonds, so a formally empty shell has one too.", "In our tests against measurement (in arXiv:1505.05245 and arXiv:2007.11150), r²SCAN put the d states of Zn and Cd 1.6 to 3.2 eV too high.", "Energies are from the Fermi level, and states are counted down to −17 eV. A shell may have gaps between its marks, so its centre is a mean and needn't be a level. Weight in a distant band can pull a mark far out, and the centre too.", "Densities of states are of both spins, and are converged to about 5%, except beside narrow peaks and in dips. Those at the Fermi level are averaged over about 0.1 eV, so beside a steep edge they take in its tail."], "caution": "Some of these results are doubtful; see the notes after them.", "values": {"filled_shells": {"Zn 3d": {"electrons_per_atom": 10.0, "centre_eV": -7.92, "lower_mark_eV": -8.5, "upper_mark_eV": -7.4}, "Ga 4s": {"electrons_per_atom": 1.7, "centre_eV": -6.54, "lower_mark_eV": -10.2, "upper_mark_eV": -1.6}, "Ga 4p": {"electrons_per_atom": 3.3, "centre_eV": -4.05, "lower_mark_eV": -8.6, "upper_mark_eV": -0.8}, "Al 3p": {"electrons_per_atom": 3.3, "centre_eV": -4.23, "lower_mark_eV": -8.7, "upper_mark_eV": -0.8}}, "states_at_the_fermi_level_per_eV_per_atom": 0.29, "mean_states_per_eV_per_atom_in_ranges_from_the_fermi_level": {"−1.5 to 0 eV": 0.3, "−0.3 to 0 eV": 0.29, "0 to 0.3 eV": 0.27, "0 to 1.5 eV": 0.28}, "shares_at_the_fermi_level_percent": {"Al 3p": 22, "Ga 4p": 11, "Zn 3d": 3, "Ga 4s": 2, "the rest": 62}, "states_at_the_fermi_level_per_eV_per_atom_of_its_element": {"Zn 3d": 0.011, "Ga 4s": 0.078, "Ga 4p": 0.38, "Al 3p": 0.38}}, "structure": {"cell": {"a": 3.906, "c": 11.735}, "sites": [["Zn", "1a", 0, 0, 0], ["Zn", "2e", 0, 0.5, 0.5], ["Zn", "2g", 0, 0, 0.3339], ["Zn", "4i", 0, 0.5, 0.1687], ["Ga", "1c", 0.5, 0.5, 0], ["Al", "2h", 0.5, 0.5, 0.3345]], "relaxed_in": "r²SCAN", "starting_structure": "a calculated one from the Alexandria database"}, "ground_state": {"method": "r²SCAN", "program": "our DFT code", "energy_above_hull_meV_per_atom": 48, "magnetic_order": "none"}, "notes_on_the_results": {"notes": ["Within 1.5 eV of the Fermi level the density of states, per eV and atom and averaged over about 0.1 eV, is highest (0.33) at the upper end of that range. Within 1.5 eV of the Fermi level it is lowest (0.27) at +0.25 eV.", "The rest of the states lies in shells that aren't named, such as most elements' outer s, or in no orbital, as between the atoms. At the Fermi level it is so large that the named shells are a poor description. Most metals' empty p shells aren't projected on, so their neighbours' counts and shares take in part of that weight."]}, "run_times": {"this_property": ["Our DFT code, r²SCAN single point with density of states (12 atoms, 243 k-points, 1,734-point k-mesh for the density of states): 13 s on 16 vCPUs (AMD EPYC)."]}}